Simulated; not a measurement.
{"formula": "CsBiF6", "space_group": "R-3", "property": "electric field gradients and quadrupole couplings", "method": {"name": "r²SCAN", "program": "dft", "known_error": "In our tests on 74 crystals, 83 quadrupole couplings of various elements lay typically 10% from the measured ones, and within 25% four times in five, though small ones can be far off."}, "notes": ["The gradients are for atoms at rest. Vzz is the tensor's principal value of largest size. A coupling is the size of eQVzz/h, for the isotope's tabulated quadrupole moment Q (Stone, IAEA, INDC(NDS)-0833, 2021, and for Bi arXiv:2503.19488). The gradients are calculated with harder PAW data than usual, which can change the gradients at elements other than Bi by about a tenth.", "Spin–orbit coupling is left out, which can move the gradients at and beside Bi. In our tests it moved some heavy elements' by next to nothing, and Bi's in Bi₂Se₃ by over half.", "The remaining notes are on the crystal's structure and ground state.", "The gap of a halide in r²SCAN is typically 25 to 35% too narrow, by our tests."], "structure": {"cell": {"a": 7.975, "c": 8.173}, "sites": [["Cs", "3a", 0, 0, 0], ["Bi", "3b", 0, 0, 0.5], ["F", "18f", 0.0503, 0.2229, 0.6456]], "relaxed_in": "r²SCAN", "starting_structure": "a measured one from the Crystallography Open Database"}, "values": {"sites": {"Cs": {"Vzz_1e21_V_per_m2": 5.2, "asymmetry": 0.0, "isotope": "133Cs", "quadrupole_coupling_size_MHz": 0.431, "highest_NQR_line_MHz": 0.092}, "Bi": {"Vzz_1e21_V_per_m2": -5.26, "asymmetry": 0.0, "Vzz_axis": "along c", "isotope": "209Bi", "quadrupole_coupling_size_MHz": 53.7, "highest_NQR_line_MHz": 8.95}, "F": {"Vzz_1e21_V_per_m2": 17.4, "asymmetry": 0.06}}}, "ground_state": {"method": "r²SCAN", "program": "dft", "energy_above_hull_meV_per_atom": 0, "magnetic_order": "none"}, "notes_on_the_results": {"notes": ["By Löwdin's projections, Bi's p orbital along the axis of Vzz holds 0.47 electrons, and the two across it 0.45 each on average. These counts move charge from anions to cations, so they compare only between sites with like neighbours, and to about 0.03 electron. In our tests an imbalance of under 0.2 electron followed the gradient poorly."]}, "run_times": {"this_property": ["r²SCAN single point with electric field gradients (8 atoms, 275 k-points, 800 eV cutoff): 18 s on 4 vCPUs (AMD EPYC).", "r²SCAN single point (8 atoms, 275 k-points): 9 s on 4 vCPUs (AMD EPYC).", "Together these used 1.8 vCPU-minutes."]}}